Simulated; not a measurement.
{"formula": "NaH2Cl3", "space_group": "P2_1/m", "property": "relaxed structure and formation energy", "method": {"name": "r²SCAN+rVV10", "program": "dft", "known_error": "On layered crystals in our tests, it missed measured formation enthalpies by 0.08 eV per atom and volumes by 1.9% on average. Its competing phases and elements may have used any of our builds. Put on one zero, their energies agreed within 0.13 meV per atom in nine of ten, but about one magnetic run in fifty ended in another state."}, "notes": ["The hull is built from a list of measured and predicted phases of these elements, in the same method. Most of those were relaxed by a learned potential and then loosely by DFT, which in a few left the potential's cell as it was.", "The formation energy leaves out zero-point energy, which matters with so much hydrogen.", "A label such as H1 counts that element's sites, in the structure's order.", "The formation energy is relative to bcc Na, H₂ molecules and Cl₂ molecules.", "The gap of a halide in r²SCAN+rVV10 is typically 25 to 35% too narrow, by our tests."], "values": {"formation_energy_eV_per_atom": -1.106, "energy_above_hull_meV_per_atom": 31, "cohesive_energy_eV_per_atom": 2.73, "band_gap_eV": 5.83, "gap_is_direct": true, "least_direct_gap_eV": 5.83, "density_g_per_cm3": 1.81, "volume_Å3_per_atom": 20.11, "magnetic_order": "none", "dimensions_of_bonding": 2, "is_polar": false, "nearest_neighbours_Å": {"H–Cl": 1.3, "Na–Cl": 2.73}, "neighbours": {"Na": "6 Cl (3 at 2.73, 1 at 2.75 and 2 at 2.90 Å) [NaCl₆ octahedron, angles 83 to 97°]", "H1": "1 Cl at 1.32 Å, facing 1 Cl at 2.09 Å (Cl–H···Cl 175°)", "H2": "1 Cl at 1.30 Å, facing 2 Cl at 2.67 Å (Cl–H···Cl 130°)", "Cl1": "1 H at 1.30 Å and 2 Na at 2.90 Å (Na–Cl–Na 90°)", "Cl2": "1 H at 2.09 Å (bonded to another atom) and 4 Na (3 at 2.73 and 1 at 2.75 Å)", "Cl3": "1 H at 1.32 Å"}, "shortest_distances_of_other_pairs_Å": {"Na–Na": 3.79}, "lowest_mixture_of_other_formulas": [{"formula": "HCl", "space_group": "Cmc2_1", "share_of_atoms": 0.667, "formation_energy_eV_per_atom": -0.632, "structure_is_from": "the Materials Project"}, {"formula": "NaCl", "space_group": "Fm-3m", "share_of_atoms": 0.333, "formation_energy_eV_per_atom": -2.147, "structure_is_from": "the Materials Project"}], "energy_above_that_mixture_meV_per_atom": 31}, "structure": {"cell": {"a": 5.472, "b": 4.083, "c": 10.838, "beta": 85.35}, "sites": [["Na", "2e", 0.2653, 0.25, 0.4217], ["H", "2e", -0.2307, 0.25, 0.2175], ["H", "2e", 0.5408, 0.25, 0.8294], ["Cl", "2e", 0.7534, 0.25, 0.767], ["Cl", "2e", 0.7656, 0.25, 0.4103], ["Cl", "2e", 0.7488, 0.25, 0.0973]], "relaxed_in": "r²SCAN+rVV10", "before_relaxation": {"source": "a calculated one from the Alexandria database", "space_group": "P2_1/m", "cell": {"a": 5.503, "b": 4.17, "c": 13.016, "beta": 95.97}, "sites": [["Na", "2e", 0.2299, 0.25, 0.4371], ["H", "2e", 0.0104, 0.25, 0.0809], ["H", "2e", 0.4991, 0.25, 0.7028], ["Cl", "2e", 0.7293, 0.25, 0.7371], ["Cl", "2e", 0.7304, 0.25, 0.4215], ["Cl", "2e", 0.7751, 0.25, 0.0731]]}}, "notes_on_the_results": {"notes": ["DFT reaches this structure both by itself and after a learned potential has taken the relaxation's first steps. No distortion of lower symmetry was looked for, except any that an order of spins or orbitals brings, so the crystal may be unstable against one.", "Through its 6 Cl, Na shares edges with 6 Na, and corners with 2 Na (Na–Cl–Na 175°).", "The strongest bonds, judged by their lengths, form layers and separate HCl groups, and the shortest contact between those is H–Cl at 2.09 Å. Between atoms other than H it is Cl–Cl at 3.40 Å.", "Another structure of this formula, one from Alexandria in space group P2_1/m too but with its atoms arranged differently, lies 22 meV per atom above the crystal.", "No moments survive from a start with parallel spins.", "The band gap is direct, at Γ."]}, "run_times": {"relaxation_and_ground_state": ["The learned potential PET-MAD, first guess at the structure, which DFT may not use (12 atoms): 13 s on 4 vCPUs (AMD EPYC).", "r²SCAN+rVV10 single point, 2 runs (12 atoms, spin-polarised): 13 s (40 k-points) and 13 s (36 k-points) on 4 vCPUs (Intel Xeon).", "r²SCAN+rVV10 relaxation, 4 runs (12 atoms): from 6 s (48 k-points, 2 steps) to 27 s (40 k-points, 17 steps) on 16 vCPUs (Intel Xeon), summing to 63 s.", "r²SCAN+rVV10 relaxation (12 atoms, 24 k-points, 2 steps): 10 s on 4 vCPUs (Intel Xeon).", "r²SCAN+rVV10 single point with band energies (12 atoms, 48 k-points, bands at 102 k-points): 6 s on 16 vCPUs (Intel Xeon).", "r²SCAN+rVV10 single point with band energies (12 atoms, 48 k-points, bands at 5 k-points): 8 s on 4 vCPUs (Intel Xeon).", "Together these used 22 vCPU-minutes."]}}